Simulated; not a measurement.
{"formula": "Ag5In2Sn2", "space_group": "P-1", "property": "optical response and colour of a metal", "method": {"name": "r²SCAN", "program": "dft", "known_error": "In our tests on 21 metals, its reflectance near 633 nm missed the measured one by 4 percentage points in the median, but by 19 to 28 in copper, TiN and AuAl₂, and in an earlier test by 38 in VN."}, "notes": ["The spectrum is that of independent particles, without local fields or spin–orbit coupling. The free electrons' damping isn't calculated, but taken as 0.1 eV. The transitions between bands are smeared by 0.1 eV, and their lifetimes, which would smooth peaks and dips, are left out.", "A reflectance is a flat surface's at normal incidence, and the colour is that of its mirror reflection in daylight. They and ε are means over polarisations. The film is free-standing and has that mean ε, and the sunlight is AM1.5G. The sphere is far smaller than the wavelength, and a value for a range is a mean over photon energy.", "r²SCAN puts the filled d bands of Ag too high, so any transitions from them begin too low, in a true metal by some tenths of an eV.", "The lowest plasmon is taken as the first energy at which ε₁ rises through zero with an ε₂ under 2, or under 5 if that zero is sharp. The strongest peak of energy loss can lie far higher. Over 8 eV ε₁ often grazes zero, so the plasmon can be many eV wide, and another zero could have counted. Its energy hasn't been tested against measurement.", "The remaining notes are on the crystal's structure and ground state.", "The crystal's structure is within 0.1 Å of space group C2/m.", "r²SCAN puts grey tin, the reference for Sn, about 0.1 eV per atom too far below white tin, the metal (against the real difference in Mehl et al., arXiv:2010.07168). So a metal's formation energy can be about 0.1 eV too high for each Sn atom, as our fit to measured intermetallics also finds, with a wide scatter. That changes its energy above the hull only where elemental Sn is a competing phase."], "structure": {"cell": {"a": 3.242, "b": 5.245, "c": 11.865, "alpha": 100.9, "beta": 90.26, "gamma": 108.29}, "sites": [["Ag", "1a", 0, 0, 0], ["Ag", "2i", 0.1317, 0.2635, 0.4433], ["Ag", "2i", 0.3041, 0.6044, 0.098], ["In", "2i", 0.3905, 0.7874, 0.7961], ["Sn", "2i", 0.3776, 0.7611, 0.3463]], "relaxed_in": "r²SCAN", "starting_structure": "a calculated one from the Alexandria database"}, "values": {"unscreened_plasma_energy_of_free_electrons_eV": 5.66, "least_unscreened_plasma_energy_over_polarisations_eV": 4.72, "polarisation_of_plasmon_and_onset": "in the direction in which the crystal conducts best", "lowest_plasmon_eV": 10.0, "interband_onset_eV": null, "reflectance_percent": {"450 nm": 79, "550 nm": 80, "633 nm": 78, "650 nm": 78}, "permittivity_at_633_nm": {"ε1": -25, "ε2": 26}, "interband_ε2": {"0.5 eV": 150, "0.75 eV": 94, "1 eV": 72, "1.25 eV": 46, "1.5 eV": 35, "2 eV": 25, "3 eV": 8.0, "5 eV": 3.0}, "plasmonic_quality_−ε1/ε2_at_633_nm": 0.93, "colour_CIELAB": {"L*": 91, "a*": -1, "b*": 0, "C*": 1}, "sunlight_absorbed_by_an_opaque_piece_percent": 21, "daylight_through_a_10_nm_film_percent": 16, "width_of_hyperbolic_range_eV": 0.0, "absorption_of_a_small_sphere_in_water_um2_per_um3": {"400 to 700 nm": 8.8, "700 to 1350 nm": 2.2}, "mean_interband_ε2_from_800_to_2500_nm": 74}, "ground_state": {"method": "r²SCAN", "program": "dft", "energy_above_hull_meV_per_atom": 104, "magnetic_order": "none"}, "notes_on_the_results": {"notes": ["The free electrons' plasma energy is 5.66 eV (6.6 along a, 5.5 at 35° from b and 4.7 at 43° from c). The plasmon is given for light polarised in the direction in which the crystal conducts best. With the transitions between bands, the lowest plasmon lies at 10.00 eV, where that polarisation's ε₁ rises through zero and ε₂, with the free electrons' part, is 1.2.", "For light polarised in the direction in which the crystal conducts best, the ε₂ of the transitions between bands is already over 1 at 0.3 eV, the lowest energy that is looked at, so no onset is given. A clear window, in which it stays under 1 just above the plasmon, is looked for only where the plasmon lies under 5 eV.", "At 633 nm, by axis, ε is −29 + 25i at 36° from b, −27 + 17i at 10° from a and −18 + 37i at 34° from c. Depending on the polarisation, the reflectance runs from 72 to 83%, a contrast of 11 points.", "The absorption of a small sphere of it in water has no strong, clear peak between 0.5 and 5 eV, but rises to 174 μm² per μm³ by 5 eV. The sphere's plasmon needs ε₁ near −3.5 and a small ε₂."]}, "run_times": {"this_property": ["r²SCAN single point with independent-particle optics (9 atoms, 378 k-points, 189-point k-mesh for the optics, 130 bands, k·p interpolation between the k-points): 75 s on 16 vCPUs (AMD EPYC)."]}}